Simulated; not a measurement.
{"fragment": "HCHO", "formula": "CH2O", "face": "NiSi(111)", "about": "Part of a network of reactions for the thermal atomic layer deposition of NiSi on itself. The slab was cut from the crystal at rev-vdW-DF2's lattice (a = 5.156, b = 3.364, c = 5.600 Å), and is 8.2 Å thick, with its lowest 57% of atoms held and Ni and Si outermost. In rev-vdW-DF2 it had the lowest surface energy, by only 1 to 3%, of 39 endings of 9 low-index faces that aren't polar, each in its smallest cell, at chemical potentials midway between those of the film's equilibria with its two neighbouring solids. In rev-vdW-DF2's tests of this slab with Cl, CO and an adatom, a finer k-mesh than the energies' moved an energy of adsorption by up to 0.01 eV (0.8%), a wider cell (where the site was the same) by 0.009 eV (0.7%), and more held layers by 0.03 eV (2.3%), where the percentages are of those energies' mean size.", "method": "Plane-wave PAW DFT. rev-vdW-DF2 made the structures and vibrations, from starts that learned potentials proposed, and r²SCAN+rVV10, optB88-vdW and RPBE are single points on those structures. optB88-vdW is close kin to rev-vdW-DF2, so their agreement shows little, and RPBE has no dispersion, so it binds large fragments too weakly. A star marks what is adsorbed. Each fragment is alone in its cell on a clean face, where a film that grows is crowded and rough. Energies are electronic, with no zero-point energy unless they say so. The slab is Ni42Si48, with its lowest 51 atoms held, in a cell of 1.16 nm² by 25 Å, with a dipole correction. Its k-mesh is 2×2 shifted for structures and 3×3 shifted for energies, which are extrapolated from a Gaussian smearing of 0.2 eV. Each energy had a search for lower electronic states. rev-vdW-DF2's also tested for a magnet, and the other methods have spin only where it found one. Free molecules and solids were relaxed in rev-vdW-DF2 too, in cells and meshes of their own, and each method has one cutoff for them and the slab. Atoms count as bonded within 1.22 times the sum of their covalent radii plus 0.1 Å, and hollows of different stacking aren't told apart. Wavenumbers are with the slab held still, so by the reduced mass the stretch of a bond to one of its atoms is too low, by up to about half where that atom is much the lighter.", "search": "The learned potential PET-MAD relaxed 40 starts, which were made by docking it at random sites. It then tried 16 changes to the lowest. Another learned potential relaxed 96 more starts. DFT relaxed 5 of the proposed structures.", "known_errors": ["Against 9 binding energies of H, O and small molecules on Ru, Rh and Ir, derived from measurements, the mean absolute error was 0.33 eV (29% of the mean size) in rev-vdW-DF2, 0.49 (43%) in r²SCAN+rVV10, 0.33 (29%) in optB88-vdW and 0.29 (25%) in RPBE. In rev-vdW-DF2, all of them were too strong. RPBE's error is mostly that of NH₃ and two alkanes, which it binds too weakly or not at all. In rev-vdW-DF2, 7 differences between them of over 0.2 eV (0.61 on average) were 25% off, and 100% had the right sign. So rev-vdW-DF2 missed our pass mark (0.2 eV and 25%, with differences under 50% off and 85% right in sign). Trends between faces are barely tested. No measured case had a halogen, a precursor or a large ligand, or was on Mo or a compound.", "A random 75 early fragments were searched again, about three times as hard and from another seed. In rev-vdW-DF2 that found a state over 0.1 eV lower (3% of a mean formation energy) in 6 of them, by at most 0.8 eV. The larger ones among them had had about 50 to 65 starts on PET-MAD, where later ones have 112."], "adsorption_energy_eV": {"reaction": "HCHO(g) → HCHO*", "rev-vdW-DF2": -2.24, "r²SCAN+rVV10": -2.52, "optB88-vdW": -2.26, "RPBE": -1.61, "range": "0.91 eV, 42% of their mean size (0.28 eV without RPBE)", "signs": "agree"}, "formation_energy_eV": {"reaction": "CH4(g) + H2O(g) → HCHO* + 2 H2(g)", "rev-vdW-DF2": 0.1, "r²SCAN+rVV10": 0.09, "optB88-vdW": 0.01, "RPBE": 0.76, "range": "0.75 eV, 312% of their mean size (0.09 eV without RPBE)", "signs": "too near zero to tell"}, "desorption": {"about": "Whole, by detailed balance with an ideal gas, assuming that every collision sticks with no barrier, on 15 sites a nm². It may react sooner. The adsorbate's atoms vibrate harmonically on a rigid slab, with imaginary modes and those under 50 cm⁻¹ raised to that, which understates the entropy of what is loosely bound.", "°C": [200, 300, 400], "rev-vdW-DF2_zero_point_change_on_adsorbing_eV": 0.11, "free_energy_of_adsorption_at_10_Pa_eV": {"rev-vdW-DF2": [-0.91, -0.65, -0.39], "r²SCAN+rVV10": [-1.19, -0.93, -0.67], "optB88-vdW": [-0.93, -0.66, -0.41], "RPBE": [-0.28, -0.02, 0.24]}, "log10_rate_constant_per_s": {"rev-vdW-DF2": [-5.5, -1.5, 1.2], "r²SCAN+rVV10": [-8.5, -4.0, -0.9], "optB88-vdW": [-5.7, -1.7, 1.1], "RPBE": [1.2, 3.9, 5.9], "range": [9.7, 7.9, 6.8], "range_without_RPBE": [3.0, 2.5, 2.1]}}, "in_rev-vdW-DF2": {"bonded": "C to 1 Si; O to 1 Si", "bonds_to_the_slab_Å": {"C1–Si(s)": [1.95], "O4–Si(s)": [1.69]}, "own_bonds_Å": {"C1–H2": 1.11, "C1–H3": 1.1, "C1–O4": 1.43}, "bader_charge_e": -1.35, "bader_charges_e": {"C1": -0.12, "H2": 0.03, "H3": 0.04, "O4": -1.31}, "work_function_eV": {"clean": 4.92, "with_it": 4.8}, "largest_move_of_a_slab_atom_Å": 0.37, "wavenumbers_cm-1": "131 145 302 497 552 699 954 1167 1201 1399 2901 2976", "poses_and_their_eV_above_it_on_the_structures_mesh": [["C to 1 Si; O to 1 Si", 0.0], ["C to 1 Si; O to 1 Si", 0.02]], "structure_Å": "C1 0.00 0.00 1.69; H2 -0.08 1.04 2.05; H3 0.47 -0.61 2.48; O4 -1.31 -0.51 1.44; Si(s) 1.03 0.03 0.04; Si(s) -2.04 -0.59 -0.08"}, "run_times": ["a search for a fragment's poses with the learned potential PET-MAD (94 atoms): 354 s on 16 vCPUs (AMD EPYC).", "relaxations with a learned potential, and not DFT (94 atoms): 16 s on one shared H100.", "rev-vdW-DF2 relaxation of a slab, 6 runs (90 to 94 atoms): 40 to 198 s each on 16 vCPUs (AMD EPYC).", "rev-vdW-DF2 single point on a slab, with a search for lower electronic states, 3 runs (90 to 94 atoms): 27 to 382 s each on 16 vCPUs (AMD EPYC).", "r²SCAN+rVV10 single point on a slab, with a search for lower electronic states, 2 runs (90 to 94 atoms): 126 to 220 s each on 16 vCPUs (AMD EPYC).", "optB88-vdW single point on a slab, with a search for lower electronic states, 2 runs (90 to 94 atoms): 44 to 70 s each on 16 vCPUs (AMD EPYC).", "RPBE single point on a slab, with a search for lower electronic states, 2 runs (90 to 94 atoms): 29 to 55 s each on 16 vCPUs (AMD EPYC).", "rev-vdW-DF2 force constants of an adsorbate by finite differences in the DFT code (94 atoms): 453 s on 16 vCPUs (AMD EPYC)."]}